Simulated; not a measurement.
{"formula": "SrIn2O4", "space_group": "Pnma", "property": "point defect", "of": {"defect": "N on O's site", "site": ["O", "4c", 0.2933, 0.25, 0.8334]}, "method": {"name": "HSE06 supercell at one k-point, with the atoms relaxed from where r²SCAN left them after a search in PBEsol, and corrected for its size, with r²SCAN's changes of energy in a larger supercell of 168 atoms", "program": "VASP 6.6.1, with our DFT code for the band gap and the permittivities, and pydefect 0.10.1 for the correction", "known_error": "Only two deep acceptors' levels were checked, which were 0.06 and 0.13 eV deeper than measured; those tests had no larger supercell and no relaxation in the hybrid."}, "notes": ["The remaining notes are on the crystal's structure and ground state.", "The gap in r²SCAN is typically 20 to 30% too narrow, by our tests."], "caution": "Some of these results are doubtful; see the notes after them.", "values": {"host_band_gap_eV": 3.48, "stable_charges": [3, 0, -1], "further_charges_may_be_stable": true, "transition_levels": [{"charges": "+3/0", "above_valence_band_eV": 1.06, "below_conduction_band_eV": 2.42}, {"charges": "0/-1", "above_valence_band_eV": 1.85, "below_conduction_band_eV": 1.64}], "capture_of_a_carrier": {"charge_before": -1, "captures": "hole", "zero_phonon_line_eV": 1.85, "relaxation_energy_eV": 0.93, "mean_phonon_energy_meV": 45, "huang_rhys_factor": 20.5, "classical_barrier_to_nonradiative_capture_eV": 0.23, "emission_peak_if_radiative_eV": 0.92, "emission_width_at_300_K_eV": 0.57}}, "structure": {"cell": {"a": 9.85, "b": 3.276, "c": 11.531}, "sites": [["Sr", "4c", 0.2442, 0.25, 0.1526], ["In", "4c", 0.0695, 0.25, 0.3887], ["In", "4c", 0.0812, 0.25, 0.8939], ["O", "4c", 0.0805, 0.25, 0.5745], ["O", "4c", 0.2933, 0.25, 0.8334], ["O", "4c", 0.3792, 0.25, 0.5211], ["O", "4c", 0.4773, 0.25, 0.2828]], "relaxed_in": "r²SCAN", "starting_structure": "a measured one from the Crystallography Open Database"}, "ground_state": {"method": "r²SCAN", "program": "our DFT code", "energy_above_hull_meV_per_atom": 0, "magnetic_order": "none"}, "notes_on_the_results": {"notes": ["Charges from +3 to −1 were calculated, in a supercell of 84 atoms whose images lie 9.8 Å apart. There, at one mean-value k-point, away from Γ, VASP relaxed 114 defect structures with PBEsol, and then, with r²SCAN, the best at each charge that the defect held. A relaxation stops, often at its first step in the second functional, once it is predicted to gain under 4 meV more in the first or 8 meV in the second, and that gain is counted. One that runs out of steps may have up to 50 meV left. The size correction (after Kumagai and Oba) uses a static permittivity of 12.5 to 14.5 by axis. Each of three sites of O had its own search through the charges. The numbers here are for the site O2, on which the defect costs least in r²SCAN, to within 0.05 eV, at a charge of 0. Of the four sites that O has, only three were calculated.", "VASP then relaxed the perfect cell and four of the defect's structures in HSE06, on the same lattice. The perfect cell's atoms moved by up to 0.01 Å, which gained 0.02 eV, and the defect's structures were given the same moves beforehand. The valence-band top is the perfect cell's highest level, moved by r²SCAN's step from its k-point to the true top. The gap of 3.48 eV is HSE06's by our DFT code on r²SCAN's structure, plus the 0.02 eV by which relaxing widened it at the cell's k-point.", "With r²SCAN, VASP also relaxed the states that are stable or nearly so in a larger supercell, of 168 atoms whose images lie 13.9 Å apart, and corrected them likewise. That changed their energies by 0.00 eV at +3, −0.03 eV at +1, −0.01 eV at 0 and −0.01 eV at −1. HSE06 wasn't run in that cell, and its energies at those charges are given the same changes.", "As the Fermi level rises through the gap, the defect's charge goes from +3 to 0, then −1. (+3/0) lies 1.06 eV above the valence-band top and 2.42 eV below the conduction-band bottom. It takes more than one electron at once (negative U), and there the charge +2 lies at most 2.12 eV higher (as 0 with free holes) and +1 lies 0.34 eV higher. (0/−1) lies 1.85 eV above the valence-band top and 1.64 eV below the conduction-band bottom.", "Counting from the valence-band top, the study from r²SCAN's energies, in HSE06's gap of 3.46 eV on r²SCAN's structure, has (+3/+1) at 0.88 eV; (+1/0) at 0.89 eV; (0/−1) at 1.93 eV.", "At a charge of −1, it has 3 In at 2.15 Å and 2 Sr at 2.63 Å, where O had 3 In at 2.21 Å and 2 Sr at 2.69 Å. At a charge of 0, with one unpaired electron and 79% of the atoms' spin on one N, it has 3 In at 2.21 to 2.24 Å and 2 Sr at 2.78 Å, where O had 3 In at 2.21 Å and 2 Sr at 2.69 Å. At a charge of +3, it has 2 O at 1.43 to 1.47 Å and 2 In at 2.09 to 2.26 Å, where O had 3 In at 2.21 Å and 2 Sr at 2.69 Å (of which 2 Sr are now 3.35 to 3.74 Å away and 1 In is now 4.00 Å away), and lies 1.7 Å off the site, and one In atom has moved 0.8 Å off its site.", "The defect's own relaxation in HSE06 gained 0.05 eV at +3, 0.05 eV at +1, 0.01 eV at 0 and 0.01 eV at −1.", "At a charge of −1 the defect can capture a hole from the valence-band top, which frees 1.85 eV. The atoms then move, by 2.4 amu^½ Å in mass-weighted distance, and give 0.93 eV to phonons, so the emission peaks at 0.92 eV. Of that relaxation, 0.30 eV is the correction for the cell's size, mostly for the ions' polarisation beyond it. The motion and its forces are only those within the cell. By the forces that set off that motion, the phonons' mean energy is 45 meV, and so the Huang–Rhys factor is 20. That makes the band 0.48 eV wide at half its height in the cold, and 0.57 eV at 300 K. The two states' parabolas cross 0.23 eV up, which is the classical barrier to capture without light. Any error in HSE06's gap passes into these energies. Stiff modes rule the phonons' mean energy, so the Huang–Rhys factor is a lower bound. In our one test, HSE06 put the emission of C in GaN 0.6 eV too low.", "The levels on the other sites are only for information, and are from r²SCAN's energies in the first supercell, counted from HSE06's valence-band top. On O1 it costs 0.28 eV more in mid-gap, and has (+3/+2) at 1.07 eV; (+2/0) at 1.55 eV; (0/−1) at 2.08 eV. On O4 it costs 0.09 eV more in mid-gap, and has (+3/+1) at 1.14 eV; (+1/0) at 1.15 eV; (0/−1) at 2.25 eV.", "No charge more positive than +3 was calculated, though it may reach one, so a level may be missing. Only the nearest neighbours are listed, so longer bonds may be left out. An element's sites are numbered in the order in which the structure lists them.", "In r²SCAN another spin lay about as low at a charge of +3. The hybrid wasn't run with that spin, so such a charge may be more stable than it seems here.", "HSE06 often makes so wide a gap too narrow, by a few tenths of an eV or, in the widest, by over 2 eV, so levels may lie further from one edge or both than is given, and one just inside the true gap may be missed."]}, "run_times": {"this_property": ["Our DFT code, r²SCAN single point (28 atoms, 24 k-points): 14 s on 4 vCPUs (Intel Xeon 6975P-C).", "Our DFT code, HSE06 single point with band energies (28 atoms, 24 k-points, bands at 7 k-points): 2.5 min on 16 vCPUs (AMD EPYC).", "Our DFT code, r²SCAN single point with band energies (28 atoms, 81 k-points, bands at 4 k-points): 41 s on 4 vCPUs (Intel Xeon Platinum 8259CL).", "Our DFT code, r²SCAN DFPT Γ-point phonons, permittivity and Born charges with their ground state (28 atoms, 48 k-points, further k-points of its own for the field's response): 22 min on 4 vCPUs (Intel Xeon Platinum 8259CL).", "pydefect, finite-size charge corrections, 127 runs: 2 to 4 s each on 4 vCPUs, summing to 5.9 min.", "Its runs, timed or not, include those on the perfect crystal, and the semilocal search for the defect's structures."]}}